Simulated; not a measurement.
{"film": "amorphous In–Zn oxide (In:Zn = 2:1)", "defect": "one added H", "series": "Added H atoms in amorphous In–Zn oxide (In:Zn = 2:1), from site to site", "method": "Plane-wave PAW DFT in our DFT code, at the one k-point (¼, ¼, ¼) and at the film's own fixed lattice. r²SCAN found the structures, with the middle of a smooth cutoff at 330 eV in the searches and then at 540 eV. HSE06, DD-PBE0 and HISS are single points at those structures, at 510 eV. DD-PBE0 has 1/ε∞ = 0.246 of exact exchange, by the film's calculated ε∞, and HISS is a double range-separated hybrid. An even number of electrons was relaxed without spin, and then tested for a lower magnetic state in r²SCAN, but in the hybrids only at saddles with a narrow gap. \"HSE06, relaxed\" is no single point, but has each structure converged again in HSE06. At each charge DFT relaxed starting structures about the site, and for a full shell that stayed there a learned potential proposed more. The lowest form at the site was taken, which needn't be the lowest in the cell. Where hops were searched, it then settled, step by step, into any lower minimum that it reaches with its electrons kept, either over less than 0.2 eV or, if that minimum is no hop away, by a way no higher than its lowest hop. Values are for the settled form unless they say otherwise. H was searched throughout one sphere, of radius 3.5 Å about an O, so its forms lie at different places. At +1 it's a hydroxyl. At −1 it was searched as H⁻ on metal, and separately as a hydroxyl beside two electrons that metals trap within 4.2 Å of the H, and a level takes the lower of those in each method unless it says otherwise. That second search mostly began by drawing two metals together as the O between them made way. It had no learned potential, hops or settling, so how fast its form arises is unknown, and charge 0 wasn't started from it. A formation energy has the Fermi level at the conduction edge, counts O from ½O₂ and H from ½H₂ at rest, and has Kumagai and Oba's correction for a charge's images. A level (q/q′) is the Fermi level at which those charges tie. Levels are counted from the same method's conduction edge in the perfect cell, with its atoms at rest, so a negative one is in the gap and a positive one in the band. That edge is at Γ, from a 2×2×2 mesh. Electrons that spread over more than a quarter of the atoms are the band's, and give no value. Atoms' shares and charges, lengths and harmonic wavenumbers are r²SCAN's. A free energy adds the ideal gas and three modes for each atom that comes or goes, and no other change in the film's vibrations or edges. To see whether the glass itself had relaxed, each full shell's form was undone, with any missing O put back in the best of up to 25 holes. A form one hop away wasn't, and may include such a gain. It's the end of one of the lowest few hops, and others may end lower. In, Ga and Zn count as bonded to O within 2.65, 2.35 and 2.5 Å, and to H within 2.45, 2.2 and 2.25. A bond to O is broken or made if it passes that by 0.15 Å on both sides. Coordinates are in Å from the O, the vacant site, the H or the middle of two H.", "film's_making": "The film is modelled by 8 cubic, periodic and stoichiometric cells of 168 atoms, with no surface and no hydrogen of their own. A learned potential cooled each from a melt, at 30 K/ps from 1,900 to 700 K, at no pressure. Most compositions were cooled more slowly, but those like this one then tend to crystallise. r²SCAN relaxed the cells to zero pressure, though a cube keeps a shear stress of about 1 GPa, and aged them: it put a vacancy (neutral, and +2) or a proton at each O, or a hydride beside each metal atom, relaxed, undid that and relaxed again, and kept any form that was over 0.04 eV lower with no O–O or metal–metal bond. A wider search can still find lower ones. A sputtered or ALD film isn't made so, and its structure may differ.", "known_errors": "At 34 sites r²SCAN's search was repeated with twice the effort and another seed. Of their 60 forms, 49 kept their energy within 0.05 eV. Seven came out lower, by up to 0.4 eV (about 30% of r²SCAN's gap), and four higher, by up to 0.75. Forms in five compositions were relaxed again in cells eight times as large, in r²SCAN at the lower cutoff and with no new search. Some bare vacancies then gave their electrons to the band, and fell by 0.4 to 1.5 eV (30% of r²SCAN's gap or more), so the small cell can hold forms that a film wouldn't. They were all three neutral ones whose filled level lay within 0.3 eV of the conduction edge, three of 13 from there to 0.7, and seven of nine at +1 within 0.6, but none of 13 deeper forms. With electrons kept at the defect, 39 levels moved by 0.05 eV (root mean square; 4% of that gap), and 81 formation energies by 0.06, but 20 others, in which more than five atoms move over 0.5 Å, by 0.18 (15%). At the same structures, 16 r²SCAN levels differed in VASP by 0.04 eV, and 40 formation energies by 0.07 (root mean squares; 3 and 5% of the gap). From each method's conduction edge, 29 levels lay on average 0.57 eV higher in r²SCAN than in the RPA with G₀W₀'s edge, and 0.40 higher in HSE06 (19 and 14% of G₀W₀'s gap). DD-PBE0's and HISS's differed from the RPA's by 2 and 5% of it (root mean squares), though their gaps are 17% wider. Those tests were made before the hydroxyl was searched at −1. With about twice the starts its energy stayed within 0.05 eV at 17 of 24 sites, fell at six, by up to 0.3 eV (about 25% of r²SCAN's gap), and rose at one, by 0.4. A site then also starts from the whole cell's other minima, which lowered about one in eight, by a median of 0.3 eV and up to 1.2. Others may be missed by as much. In cells eight times as large, 20 forms with two electrons trapped beside one H were relaxed again too. Five of the nine whose filled level lay over r²SCAN's conduction edge or within 0.3 eV of it gave them to the band, but none of 11 deeper ones. With their electrons kept, their levels moved by 0.05 eV (root mean square; 3% of r²SCAN's gap). With the hydroxyl, 13 r²SCAN levels differed in VASP by 0.02 eV (2% of the gap), and 11 lay on average 0.57 eV over the RPA's, HSE06's 0.36 over, DD-PBE0's 0.04 under and HISS's 0.06 over (19, 12, 1 and 2% of G₀W₀'s gap). The correction for images puts its whole charge at the H, which by a model of two point charges lowers its level by about 0.02 eV.", "lab_check": "We found no measured thermodynamic level or formation energy of this defect in an amorphous film, so those and their trends with composition are unchecked. r²SCAN and HSE06 make H a shallow donor in crystalline ZnO, In₂O₃ and β-Ga₂O₃, as H or muonium is observed to be, while DD-PBE0 and HISS put its (+1/−1) level 0.3 eV under β-Ga₂O₃'s conduction edge. In dense amorphous InGaZnO₄ each method makes the lowest H⁺ stabler than the lowest H⁻ up to the conduction edge, in all eight cells, and in HSE06 no neutral atom was stable at any of 58 sites, as measured carriers and muons imply. A hydroxyl beside two trapped electrons, which was searched after that check, is stabler than the cell's lowest H⁺ at the edge in one of them in DD-PBE0 and HISS, and in none in r²SCAN or HSE06. With no bar set, H⁻'s filled level there (at the 50 or so sites where it stood out from the valence band) was on average 27% shallower in HSE06 than a measured state that grows with H but may be OH's, and 3 to 6% deeper in HISS and DD-PBE0. Five of hydrogen's harmonic wavenumbers in crystalline ZnO and In₂O₃ were 5.3% from measured ones in r²SCAN (root mean square, with the stretches' anharmonicity taken out), which just misses our bar of 5%. HSE06's gap of amorphous InGaZnO₄ is 21% under measured ones, and DD-PBE0's and HISS's are 8 to 9% over.", "cell": {"atoms": "In48 Zn24 O96", "side_Å": 13.03, "film's_density_g/cm³": 6.48}, "site": "cell 3, site 115, an O that was chosen at random, apart from its cell's others", "cell's_gap_eV": {"r²SCAN": 0.89, "HSE06": 1.87, "DD-PBE0": 2.52, "HISS": 2.75, "HSE06, relaxed": 1.94}, "calculated_static_permittivity_in_the_correction": 14.2, "charges": [{"charge": "+1", "starting_structures": "53, of which 4 went to another place or bonding", "hydrogen_is": "a hydroxyl", "hydrogen": [{"nearest_O_Å": 0.992, "next_O_Å": 1.73, "between_those_O_Å": 2.72, "nearest_O's_metals": "In at 2.13 Å (6 O), In at 2.16 Å (6 O)", "Bader_charge_e": 0.62}], "from_the_chosen_site_Å": 2.48, "film's_change": {"furthest_move": "Zn by 1.20 Å", "move_over_0.5_Å": "2 Zn, 5 O and 1 In", "bonds_broken": "4 In–O and 2 Zn–O", "bonds_made": "5 In–O and 2 Zn–O"}, "atoms_within_3.5_Å_xyz": "H 0.00 0.00 0.00; O 0.85 -0.34 0.39; O -1.45 0.73 -0.59; In 1.92 1.40 1.08; In 0.56 -1.59 2.08; O 1.21 2.17 -1.02; In -0.85 2.57 -1.39; In -2.28 -0.61 -1.96; O 0.19 2.77 1.39; O -1.20 -0.70 2.81; In -0.83 1.50 2.63; Zn -0.27 -3.10 -1.08; O 1.13 0.54 3.13; O -0.51 -3.22 0.94", "H's_wavenumbers_cm⁻¹": [3191, 1099, 914], "formation_energy_eV": {"r²SCAN": -1.99, "HSE06": -1.95, "DD-PBE0": -1.67, "HISS": -1.73, "HSE06, relaxed": -1.93}, "of_which_the_images'_correction_in_r²SCAN_eV": 0.06}, {"charge": "0", "searched_without": "any start from the hydroxyl beside trapped electrons, which with one electron may be a form too, and the lowest", "starting_structures": "2, of which 1 trapped their charge elsewhere in the film and 1 gave electrons to the conduction band", "no_form": "r²SCAN found none here, and the hybrids weren't tried."}, {"charge": "−1", "searched_as": "H⁻ on metal", "starting_structures": "45, of which 11 gave electrons to the conduction band and 1 went to another place or bonding", "hydrogen_is": "H on metal", "hydrogen": [{"nearest_O_Å": 2.575, "its_metals": "Zn at 1.64 Å (3 O), Zn at 1.75 Å (3 O)", "Bader_charge_e": -0.42}], "from_the_chosen_site_Å": 2.82, "film's_change": {"furthest_move": "Zn by 0.94 Å", "move_over_0.5_Å": "2 Zn and 1 O", "bonds_broken": "2 Zn–O", "bonds_made": "1 Zn–O"}, "atoms_within_3.5_Å_xyz": "H 0.00 0.00 0.00; Zn 1.24 1.06 -0.17; Zn -0.19 -1.21 1.25; O -2.04 -0.16 -1.56; O -1.92 0.88 1.74; O 0.96 2.26 1.43; O 1.21 -1.56 -2.12; Zn 2.33 -1.71 -0.46; O 0.78 -0.52 2.79; In -2.90 -0.36 0.31; O 1.13 -2.60 0.79; O 2.94 0.11 0.03; O -1.97 -2.09 1.05; In -1.22 2.64 0.97; O 1.91 1.72 -1.93; In -0.98 -1.56 -2.76; O -1.57 2.87 -1.06", "H's_wavenumbers_cm⁻¹": [1555, 950, 625], "highest_filled_Kohn–Sham_level_with_over_8%_on_H,_where_near_or_over_the_valence_edge_eV": {"HSE06": -1.66, "DD-PBE0": -2.3, "HISS": -2.49, "HSE06, relaxed": -1.71}, "formation_energy_eV": {"r²SCAN": 1.18, "HSE06": 1.07, "DD-PBE0": 0.77, "HISS": 0.68, "HSE06, relaxed": 1.03}, "of_which_the_images'_correction_in_r²SCAN_eV": 0.09, "to_add_for_a_free_energy_eV": {"for its H, against 0.05 bar of H₂": {"100 °C": 0.31}}}, {"charge": "−1", "searched_as": "a hydroxyl beside two trapped electrons", "starting_structures": "96, of which 52 gave electrons to the conduction band, 8 went to another place or bonding and 5 trapped their charge elsewhere in the film", "hydrogen_is": "a hydroxyl", "hydrogen": [{"nearest_O_Å": 0.995, "next_O_Å": 1.73, "between_those_O_Å": 2.71, "nearest_O's_metals": "Zn at 2.06 Å (4 O), In at 2.19 Å (6 O)", "Bader_charge_e": 0.61}], "trapped_electrons": {"of_the_highest_filled_level": "In with 3 O has 20% (and gains 0.75 e), Zn with 3 O has 16% (and gains 0.35 e)", "closest_of_those_metals": "In–Zn at 2.60 Å, against 3.46 in the perfect film"}, "from_the_chosen_site_Å": 2.62, "film's_change": {"furthest_move": "O by 2.09 Å", "move_over_0.5_Å": "8 O and 5 In", "bonds_broken": "8 In–O and 1 Zn–O", "bonds_made": "7 In–O and 2 Zn–O"}, "atoms_within_3.5_Å_xyz": "H 0.00 0.00 0.00; O 0.80 -0.55 0.22; O -1.36 0.78 -0.74; Zn 0.18 -2.27 -0.74; In 0.79 -1.53 2.17; In -0.36 2.21 -1.88; In -0.49 1.52 2.54; O -0.96 -0.61 2.85; O 0.59 2.77 1.25; In 2.42 1.65 1.15; O -1.63 -2.41 -1.27; In -2.40 -0.60 -2.01; O 1.48 0.63 2.92; O -0.29 -3.23 1.02; Zn 2.05 1.41 -2.43", "H's_wavenumbers_cm⁻¹": [3128, 1065, 970], "trapped_electrons'_Kohn–Sham_level_eV": {"r²SCAN": -0.33, "HSE06": -0.93, "DD-PBE0": -1.56, "HISS": -1.48, "HSE06, relaxed": -1.0}, "formation_energy_eV": {"r²SCAN": -0.01, "HSE06": -0.27, "DD-PBE0": -0.56, "HISS": -0.57, "HSE06, relaxed": -0.32}, "of_which_the_images'_correction_in_r²SCAN_eV": 0.05, "relaxed_at_+1,_in_r²SCAN_at_the_lower_cutoff": {"over_the_form_given_at_+1_eV": 0.29, "film's_furthest_atom_from_its_first_place_Å": 0.54}}], "level_(+1/−1)_from_the_conduction_edge_eV": {"r²SCAN": 0.99, "HSE06": 0.84, "DD-PBE0": 0.56, "HISS": 0.58, "HSE06, relaxed": 0.8}, "that_level_with_each_form_at_−1_eV": {"searched as H⁻ on metal": {"r²SCAN": 1.58, "HSE06": 1.51, "DD-PBE0": 1.22, "HISS": 1.2, "HSE06, relaxed": 1.48}, "searched as a hydroxyl beside two trapped electrons": {"r²SCAN": 0.99, "HSE06": 0.84, "DD-PBE0": 0.56, "HISS": 0.58, "HSE06, relaxed": 0.8}}, "stable_charge_at_the_conduction_edge,_before_any_hop": {"r²SCAN": "+1", "HSE06": "+1", "DD-PBE0": "+1", "HISS": "+1", "HSE06, relaxed": "+1"}, "those_methods_agree_on_it": true, "notes": ["At charge +1, the film doesn't go back once the defect is undone, but in r²SCAN stays 0.46 eV over where it began."], "note_on_the_runs": "A run of rough relaxations has up to four, with the time of all and the steps of the longest.", "run_times": ["rough r²SCAN relaxations of a search, in our DFT code, 53 runs (168 to 169 atoms): 55 to 2,867 s each on 4 vCPUs (AMD EPYC, Intel Xeon).", "relaxations with a learned potential, and not DFT, 2 runs (169 atoms): 6 to 8 s each on one shared H100.", "rough r²SCAN relaxations of a search, in our DFT code, 5 runs (168 to 169 atoms): 44 to 310 s each on 8 vCPUs (AMD EPYC).", "r²SCAN relaxation and single point, in our DFT code, 5 runs (168 to 169 atoms): 156 to 256 s each on 8 vCPUs (AMD EPYC).", "single points in HSE06, DD-PBE0, HISS, with the search for lower states, in our DFT code, 3 runs (168 to 169 atoms): 36 to 39 s each on one H200.", "HSE06 relaxation and single point, in our DFT code, 3 runs (168 to 169 atoms): 24 to 27 s each on one H200.", "r²SCAN force constants by finite differences, in our DFT code, 3 runs (169 atoms): 212 to 595 s each on 8 vCPUs (AMD EPYC).", "the molecule H₂ in each method, in our DFT code (2 atoms): 141 s on 8 vCPUs (AMD EPYC).", "single points in HSE06, DD-PBE0, HISS, with the search for lower states, in our DFT code (169 atoms): 1,782 s on 16 vCPUs (AMD EPYC).", "HSE06 relaxation and single point, in our DFT code (169 atoms): 1,096 s on 16 vCPUs (AMD EPYC).", "single points in r²SCAN, HSE06, DD-PBE0, HISS, with the search for lower states, in our DFT code (168 atoms): 136 s on one H200.", "single points in HSE06, with the search for lower states, in our DFT code (168 atoms): 44 s on one H200."]}